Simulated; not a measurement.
{"formula": "LaY2Pt2", "space_group": "P4/mbm", "property": "electric field gradients and quadrupole couplings", "method": {"name": "r²SCAN", "program": "dft", "known_error": "These runs use's own PAW data, which differ from the ground state's."}, "notes": ["The gradients are for atoms at rest. Vzz is the tensor's principal value of largest size. A coupling is the size of eQVzz/h, for the isotope's tabulated quadrupole moment Q (Stone, IAEA, INDC(NDS)-0833, 2021).", "Spin–orbit coupling is left out, which can move the gradients at and beside Pt. In our tests it moved some heavy elements' by next to nothing, and Bi's in Bi₂Se₃ by over half.", "We haven't compared a gradient at Pt with measurement, so the known error doesn't cover it."], "caution": "Some of these results are doubtful; see the notes after them.", "values": {"sites": {"La": {"Vzz_1e21_V_per_m2": 9.43, "asymmetry": 0.0, "isotope": "139La", "quadrupole_coupling_size_MHz": 47.0, "highest_NQR_line_MHz": 10.1}, "Y": {"Vzz_1e21_V_per_m2": 8.45, "asymmetry": 0.4}, "Pt": {"Vzz_1e21_V_per_m2": -19.3, "asymmetry": 0.88, "Vzz_axis": "at right angles to c (towards a neighbouring Pt)"}}}, "structure": {"cell": {"a": 7.858, "c": 3.996}, "sites": [["La", "2a", 0, 0, 0], ["Y", "4h", 0.1561, 0.6561, 0.5], ["Pt", "4g", 0.3637, 0.8637, 0]], "relaxed_in": "r²SCAN", "starting_structure": "a calculated one from the Alexandria database"}, "ground_state": {"method": "r²SCAN", "program": "dft", "energy_above_hull_meV_per_atom": 93, "magnetic_order": "none"}, "notes_on_the_results": {"notes": ["By Löwdin's projections in the DFT code, Pt's d orbitals hold 9.02 electrons, and dxy + dx²−y² − (dxz + dyz)/2 − dz² is −0.01, with z along the axis of Vzz. These counts move charge from anions to cations, so they compare only between sites with like neighbours, and to about 0.03 electron. A positive imbalance makes Vzz more positive, but uneven p orbitals, which aren't counted, often outweigh it.", "The gradient at Pt is what is left of large parts that cancel.", "At La and Y, a coarser mesh of k-points may change the gradient by up to a quarter, or by 0.04 × 10²¹ V/m² where it is small.", "Where the asymmetry is near 1, Vzz's sign and axis say little."]}, "run_times": {"this_property": ["r²SCAN single point with electric field gradients (10 atoms, 1,664 k-points): 95 s on 4 vCPUs (Intel Xeon).", "r²SCAN single point with electric field gradients on a coarser k-mesh as a check (10 atoms, 704 k-points): 38 s on 4 vCPUs (Intel Xeon).", "r²SCAN single point (10 atoms, 350 k-points): 28 s on 4 vCPUs (AMD EPYC).", "Together these used 11 vCPU-minutes."]}}